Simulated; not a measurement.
{"formula": "Cs4FeO4", "space_group": "P2_1/c", "property": "altermagnetism and spin splitting", "method": {"name": "r²SCAN+U (U = 2.5 eV on Fe)", "program": "dft", "known_error": "Its classing of a given order agreed with a second analysis for all 137 antiferromagnets in our tests, so it is as sure as the calculated order and structure."}, "notes": ["These values belong to the calculated collinear order, which may well not be the real one, and another order would have others.", "The remaining notes are on the crystal's structure and ground state.", "In our tests on oxides, the gap in r²SCAN with a U missed measured ones by 0.5 eV on average, and was about as often too wide as too narrow.", "r²SCAN+U can choose the wrong magnetic order, or give one to a crystal that really has none."], "caution": "Some of these results are doubtful; see the notes after them.", "structure": {"cell": {"a": 10.859, "b": 6.93, "c": 11.625, "beta": 98.94}, "sites": [["Cs", "4e", 0.0641, 0.0799, 0.3259], ["Cs", "4e", 0.1613, 0.619, 0.5075], ["Cs", "4e", 0.3905, 0.7087, 0.7866], ["Cs", "4e", 0.4071, 0.2353, 0.9317], ["Fe", "4e", 0.2408, 0.1309, 0.6465], ["O", "4e", 0.0936, 0.2246, 0.5785], ["O", "4e", 0.1984, 0.5012, 0.2696], ["O", "4e", 0.3363, 0.1524, 0.1648], ["O", "4e", 0.3395, 0.5368, 0.0808]], "relaxed_in": "r²SCAN+U (U = 2.5 eV on Fe)", "starting_structure": "a calculated one from the Materials Project"}, "values": {"is_altermagnet": false, "largest_spin_moment_within_a_sphere_μB": 3.08, "best_other_order_less_best_altermagnet_meV_per_magnetic_atom": -0.4}, "ground_state": {"method": "r²SCAN+U", "program": "dft", "energy_above_hull_meV_per_atom": 0, "magnetic_order": "antiferromagnetic", "kind_of_order_is_decided_in_this_method": false}, "notes_on_the_results": {"notes": ["In the calculated order, spins are parallel out to 6.04 Å, and opposed in all of the Fe–Fe pairs at 6.06 Å and in all at 6.73 Å. The real crystal's pattern can be another.", "It isn't an altermagnet, since an inversion takes one spin's atoms to the other's, which makes the two spins' bands the same at every k-point. Of the orders that were searched, the best altermagnet lies within 0.5 meV per Fe of it, which is too close to rank. That compares the best order of each sort on the structure and k-points of the search's rougher runs, and so leaves out what each gains by relaxing.", "The remaining notes are on the crystal's structure and ground state.", "The magnetic order is undecided, since the lowest states are too close to rank with confidence."]}}